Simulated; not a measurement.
{"material": "amorphous SiO₂/largely crystalline HfO₂ with an oxide layer of 75% Nb and 25% Mo", "family": "dipole layers between amorphous silica and largely crystalline hafnia", "design": {"dopant": "Mo", "codopant": "Nb", "share": 75}, "added_cations_1e14_per_cm2": {"Mo": 1.81, "Nb": 5.44}, "method": "Learned potentials made this structure. NEP89 quenched the two films, and PET-MAD relaxed them, and then, with every mass set to 25 u, melted the middle of the stack at 5000 K, held it at 3200 K for 4.5 ps, cooled it to 1400 K in 9 ps and then to 100 K, and relaxed it. r²SCAN at 500 eV (PAW, Γ point, dipole correction) then relaxed it for up to 12 steps, towards 0.12 eV/Å. Atoms tagged 0 stayed where the potentials put them, and those tagged 2 moved as one body. The undoped stacks' and crystalline oxides' values were calculated beforehand in the DFT code, with the same PAW files. A threshold shift is the vacuum step of a blank, which is the same stack with a layer of HfO₂, less this stack's.", "check_against_measurements": "This method missed its check: for six elements, differences between mean shifts were 0.32 V off, where 0.25 was allowed and predicting no change gives 0.44. That supports a large change's direction, and not its size. The other quantities are unchecked. No measured shift was compared for Mo. No measured shift was compared for Nb.", "limits": "There is no silicon channel, gate metal or fixed charge, and the layer was put at the interface by hand. The potentials have no explicit long-range electrostatics. PET-MAD's energies favour large dipoles more than r²SCAN's do, so it probably exaggerates differences between layers. The slab's free faces can set its gap. The melt's height is fixed by an assumed volume for each oxide, which the added thickness mostly repeats.", "note": "This is one small glass. Its step scatters from glass to glass by 0.6 to 1.2 V, depending on the layer, so only the mean of many is a prediction. A state's shares are as the DFT code divides it among the atoms, and another division would give other shares.", "zero_of_the_shifts": "The blank only adds HfO₂ to HfO₂, which should shift nothing, yet its vacuum step lies 0.26 ± 0.05 V from that of the stack with no layer, for an unknown cause. So the zero of these shifts is unsure by about that much, and those from the blank were mostly more negative than the measured ones. This layer's mean shift is negative from the blank and positive from the stack with no layer, so the calculation doesn't show which way it moves a threshold.", "threshold_shift_of_all_cells_V": {"mean": -0.178, "standard_error": 0.065, "cells": 124, "mean_from_the_stack_with_no_layer": 0.084}, "left_out_of_the_mean_because": "the gap was under 0.2 eV", "r2SCAN": {"vacuum_step_hafnia_less_silica_eV": -3.47, "slab_gap_eV": 0.026, "highest_filled_state_shares": {"Si": 0.05, "O": 0.95, "Hf": 0.0, "Mo": 0.0, "Nb": 0.0}, "lowest_empty_state_shares": {"Si": 0.0, "O": 0.35, "Hf": 0.03, "Mo": 0.38, "Nb": 0.25}, "threshold_shift_V": 2.077, "largest_force_left_eV_per_angstrom": 0.09, "dopants": {"Mo": {"effective_coordination_number": 3.91, "oxygen_bond_angstrom": 1.797, "share_of_its_oxygens_on_Si": 0.22, "share_of_its_oxygens_on_Hf": 0.33}, "Nb": {"effective_coordination_number": 5.01, "oxygen_bond_angstrom": 1.936, "share_of_its_oxygens_on_Si": 0.12, "share_of_its_oxygens_on_Hf": 0.65}}, "Si_O_Si_bridges": 45, "oxygens_on_one_Si": 6, "O_O_bonds": 0}, "structure_from_the_learned_potentials": {"cell_angstrom": [10.5, 10.5, 30.0], "elements": "Si O O O O O O O O O Si Si O Si O O O O O Si O O Si Si Si O O Si O O O O O Si Si Si Si O O O Si O Si O O Si O Si O O O O O O O Si Si O O Si O Si Si O O Si O O O O O Si Hf Hf O Hf Hf O O O Hf O Hf O O O O O O O O O O O Hf Hf O O O O O O O O O O O Hf O O O Hf O Hf Hf O Hf O O Hf O Hf Hf O O Hf O O Hf O O Hf Hf O Hf O O O Hf O Hf O O Hf O O Mo O Nb O O Nb Nb O Mo Nb O O Nb O O O O O O O Nb O O O O O O", "tags": "01001000000011111010000110011010001111010101011010101011001001100001111011121212221222222221112211222112122112121211121212221112211121211112122111111111111111111111111111111", "positions_angstrom": [[1.001, 0.464, 6.223], [0.59, 9.136, 10.12], [0.733, 9.462, 5.597], [10.414, 1.648, 5.882], [2.655, 8.844, 11.759], [9.079, 9.995, 8.561], [3.467, 5.588, 7.436], [7.79, 6.24, 5.235], [2.524, 7.428, 5.61], [0.857, 7.606, 7.548], [3.625, 1.691, 6.687], [9.263, 5.832, 5.818], [9.366, 2.104, 12.198], [4.131, 9.4, 11.501], [6.745, 1.304, 12.121], [7.381, 3.852, 12.087], [6.986, 6.48, 11.689], [1.061, 4.887, 7.785], [1.361, 2.244, 12.682], [0.24, 6.236, 8.178], [2.949, 3.075, 7.174], [9.174, 3.035, 7.915], [0.988, 7.881, 5.946], [7.872, 5.197, 11.325], [4.681, 2.735, 14.186], [4.939, 6.402, 5.287], [7.831, 2.153, 5.857], [0.282, 2.365, 11.411], [10.428, 6.275, 9.713], [4.55, 7.909, 7.367], [4.949, 1.737, 10.188], [6.599, 3.22, 7.915], [0.977, 0.293, 7.829], [2.572, 4.368, 8.048], [7.866, 2.359, 11.653], [0.102, 10.431, 9.18], [0.21, 5.54, 11.114], [7.393, 8.917, 10.404], [10.41, 6.859, 5.226], [5.269, 8.358, 11.971], [3.802, 6.824, 6.402], [7.957, 2.25, 10.041], [9.294, 2.764, 6.291], [7.91, 4.794, 9.728], [5.089, 1.95, 6.019], [6.356, 7.752, 10.939], [2.839, 4.15, 9.599], [7.906, 3.385, 8.892], [0.45, 3.923, 10.922], [3.947, 0.714, 7.92], [4.313, 0.283, 12.315], [9.305, 6.053, 7.442], [0.318, 1.236, 10.211], [6.349, 5.993, 7.397], [0.132, 0.059, 17.381], [5.163, 1.551, 11.773], [7.565, 9.588, 8.891], [6.233, 4.165, 5.46], [1.201, 6.736, 11.677], [6.339, 5.727, 5.791], [6.504, 0.295, 8.665], [4.956, 0.503, 9.129], [1.153, 8.364, 11.448], [2.498, 0.951, 5.775], [7.126, 8.416, 7.872], [6.422, 2.822, 6.328], [9.533, 4.225, 5.566], [9.313, 5.636, 11.905], [5.608, 7.134, 9.654], [4.675, 2.853, 12.586], [4.391, 9.702, 9.928], [5.906, 7.376, 8.102], [1.63, 2.82, 20.603], [8.828, 2.846, 20.675], [6.927, 7.797, 16.661], [8.773, 7.097, 24.346], [5.317, 8.168, 20.609], [1.77, 8.351, 22.761], [3.454, 0.449, 17.321], [1.773, 0.376, 22.956], [3.522, 9.763, 23.245], [5.272, 8.351, 22.763], [7.027, 5.338, 19.323], [0.026, 5.947, 24.769], [3.522, 3.14, 24.716], [8.773, 5.624, 22.96], [0.022, 8.387, 24.718], [5.271, 3.1, 22.76], [7.018, 3.139, 24.716], [7.022, 8.389, 24.721], [3.524, 0.7, 24.77], [1.77, 9.36, 19.335], [3.661, 9.498, 21.104], [5.256, 4.187, 19.334], [3.523, 4.512, 23.245], [0.022, 9.762, 23.248], [0.502, 4.559, 13.68], [9.616, 8.431, 15.737], [0.023, 3.139, 24.714], [7.022, 0.7, 24.774], [1.773, 3.102, 22.76], [7.1, 6.946, 20.6], [0.051, 1.634, 20.919], [3.523, 5.949, 24.772], [1.645, 7.325, 14.887], [8.772, 8.351, 22.763], [5.274, 0.376, 22.956], [10.481, 0.152, 19.376], [4.97, 9.528, 15.84], [5.271, 5.626, 22.957], [3.39, 4.266, 21.035], [7.022, 9.762, 23.25], [3.406, 1.75, 20.833], [1.774, 7.096, 24.343], [5.283, 2.694, 20.702], [8.827, 4.292, 19.193], [7.158, 0.335, 19.324], [8.772, 0.375, 22.96], [8.829, 1.454, 19.135], [5.273, 1.847, 24.343], [0.045, 4.26, 21.108], [8.772, 1.847, 24.345], [5.272, 7.097, 24.346], [7.021, 5.95, 24.77], [7.082, 1.72, 20.893], [3.449, 0.225, 19.435], [5.109, 9.232, 18.874], [0.023, 0.7, 24.77], [1.774, 1.849, 24.343], [10.318, 6.901, 20.442], [10.48, 9.372, 21.127], [1.706, 7.964, 20.695], [7.021, 4.513, 23.245], [1.718, 1.397, 18.931], [0.024, 4.512, 23.244], [6.854, 0.503, 17.291], [7.068, 4.23, 21.08], [1.088, 3.854, 18.897], [8.742, 8.153, 20.67], [1.775, 5.627, 22.953], [1.594, 1.05, 16.738], [3.518, 8.39, 24.715], [8.772, 3.101, 22.761], [4.841, 8.058, 17.103], [3.322, 4.998, 17.776], [8.741, 6.607, 18.366], [1.47, 3.307, 14.268], [1.871, 6.192, 19.566], [0.041, 5.347, 19.116], [4.441, 6.357, 16.038], [5.636, 1.525, 14.748], [5.269, 0.803, 16.447], [3.697, 5.528, 19.61], [4.801, 2.704, 16.979], [8.553, 7.15, 16.594], [5.048, 4.513, 16.612], [5.213, 6.677, 18.957], [0.625, 2.516, 15.636], [2.293, 6.226, 16.403], [8.584, 5.872, 15.525], [8.738, 9.393, 19.131], [5.282, 4.119, 14.787], [6.678, 4.972, 17.3], [3.649, 6.994, 20.927], [3.175, 2.345, 14.676], [6.949, 9.498, 21.033], [0.621, 8.802, 14.602], [5.27, 1.229, 19.281], [1.551, 10.264, 15.113], [0.607, 5.963, 17.292], [2.864, 7.786, 17.331], [2.453, 4.684, 15.254], [0.273, 8.902, 12.769]]}, "structure_after_r2SCAN": {"cell_angstrom": [10.5, 10.5, 30.0], "elements": "Si O O O O O O O O O Si Si O Si O O O O O Si O O Si Si Si O O Si O O O O O Si Si Si Si O O O Si O Si O O Si O Si O O O O O O O Si Si O O Si O Si Si O O Si O O O O O Si Hf Hf O Hf Hf O O O Hf O Hf O O O O O O O O O O O Hf Hf O O O O O O O O O O O Hf O O O Hf O Hf Hf O Hf O O Hf O Hf Hf O O Hf O O Hf O O Hf Hf O Hf O O O Hf O Hf O O Hf O O Mo O Nb O O Nb Nb O Mo Nb O O Nb O O O O O O O Nb O O O O O O", "tags": "01001000000011111010000110011010001111010101011010101011001001100001111011121212221222222221112211222112122112121211121212221112211121211112122111111111111111111111111111111", "positions_angstrom": [[1.001, 0.464, 6.223], [0.603, 9.138, 10.115], [0.733, 9.462, 5.597], [10.414, 1.648, 5.882], [2.645, 8.852, 11.783], [9.079, 9.995, 8.561], [3.467, 5.588, 7.436], [7.79, 6.24, 5.235], [2.524, 7.428, 5.61], [0.857, 7.606, 7.548], [3.625, 1.691, 6.687], [9.263, 5.832, 5.818], [9.35, 2.093, 12.204], [4.123, 9.401, 11.506], [6.737, 1.328, 12.152], [7.389, 3.87, 12.1], [7.003, 6.501, 11.692], [1.061, 4.887, 7.785], [1.314, 2.223, 12.698], [0.24, 6.236, 8.178], [2.949, 3.075, 7.174], [9.174, 3.035, 7.915], [0.988, 7.881, 5.946], [7.88, 5.21, 11.322], [4.606, 2.726, 14.195], [4.939, 6.402, 5.287], [7.831, 2.153, 5.857], [0.259, 2.36, 11.4], [10.42, 6.286, 9.714], [4.55, 7.909, 7.367], [4.949, 1.736, 10.199], [6.599, 3.22, 7.915], [0.977, 0.293, 7.829], [2.572, 4.368, 8.048], [7.856, 2.376, 11.657], [0.1, 10.425, 9.17], [0.218, 5.539, 11.102], [7.386, 8.932, 10.411], [10.41, 6.859, 5.226], [5.261, 8.357, 11.975], [3.802, 6.824, 6.402], [7.945, 2.256, 10.05], [9.294, 2.764, 6.291], [7.924, 4.792, 9.734], [5.089, 1.95, 6.019], [6.354, 7.76, 10.938], [2.786, 4.176, 9.604], [7.906, 3.385, 8.892], [0.431, 3.917, 10.932], [3.947, 0.714, 7.92], [4.312, 0.282, 12.329], [9.305, 6.053, 7.442], [0.301, 1.224, 10.216], [6.349, 5.993, 7.397], [-0.065, 0.058, 17.442], [5.159, 1.548, 11.778], [7.565, 9.588, 8.891], [6.233, 4.165, 5.46], [1.214, 6.727, 11.676], [6.339, 5.727, 5.791], [6.504, 0.295, 8.665], [4.956, 0.508, 9.127], [1.155, 8.354, 11.437], [2.498, 0.951, 5.775], [7.126, 8.416, 7.872], [6.422, 2.822, 6.328], [9.533, 4.225, 5.566], [9.323, 5.643, 11.904], [5.611, 7.139, 9.657], [4.654, 2.842, 12.604], [4.387, 9.714, 9.94], [5.906, 7.376, 8.102], [1.437, 2.782, 20.64], [8.644, 2.81, 20.722], [6.855, 7.73, 16.799], [8.58, 7.028, 24.401], [5.137, 8.128, 20.667], [1.576, 8.283, 22.817], [3.264, 0.441, 17.359], [1.579, 0.308, 23.011], [3.328, 9.695, 23.3], [5.078, 8.283, 22.819], [6.864, 5.319, 19.405], [-0.168, 5.879, 24.824], [3.328, 3.072, 24.772], [8.579, 5.556, 23.015], [-0.171, 8.318, 24.773], [5.077, 3.032, 22.815], [6.825, 3.071, 24.771], [6.828, 8.321, 24.776], [3.33, 0.632, 24.825], [1.573, 9.325, 19.377], [3.453, 9.45, 21.154], [5.071, 4.153, 19.424], [3.329, 4.444, 23.3], [-0.171, 9.693, 23.303], [0.462, 4.549, 13.656], [9.496, 8.378, 15.738], [-0.171, 3.07, 24.77], [6.828, 0.631, 24.83], [1.579, 3.033, 22.815], [6.891, 6.903, 20.729], [-0.136, 1.59, 20.977], [3.329, 5.881, 24.828], [1.517, 7.339, 14.995], [8.578, 8.283, 22.819], [5.081, 0.307, 23.011], [10.289, 0.123, 19.431], [4.795, 9.478, 15.911], [5.078, 5.558, 23.012], [3.185, 4.222, 21.091], [6.828, 9.694, 23.305], [3.21, 1.7, 20.897], [1.58, 7.028, 24.399], [5.084, 2.641, 20.756], [8.656, 4.267, 19.257], [6.967, 0.294, 19.386], [8.578, 0.307, 23.016], [8.634, 1.428, 19.195], [5.079, 1.779, 24.399], [-0.145, 4.196, 21.187], [8.578, 1.779, 24.4], [5.078, 7.029, 24.401], [6.827, 5.882, 24.825], [6.889, 1.68, 20.95], [3.253, 0.191, 19.475], [4.944, 9.192, 18.936], [-0.171, 0.631, 24.826], [1.58, 1.78, 24.398], [10.168, 6.848, 20.568], [10.283, 9.325, 21.179], [1.539, 7.934, 20.747], [6.827, 4.444, 23.3], [1.536, 1.375, 19.002], [-0.17, 4.444, 23.3], [6.662, 0.466, 17.36], [6.894, 4.182, 21.143], [0.886, 3.84, 18.946], [8.561, 8.077, 20.687], [1.581, 5.558, 23.009], [1.394, 1.024, 16.763], [3.325, 8.322, 24.77], [8.578, 3.033, 22.817], [4.774, 7.995, 17.155], [3.149, 4.951, 17.858], [8.538, 6.636, 18.601], [1.372, 3.277, 14.276], [1.699, 6.173, 19.632], [-0.139, 5.359, 19.164], [4.262, 6.316, 16.094], [5.504, 1.492, 14.802], [5.094, 0.766, 16.488], [3.526, 5.493, 19.67], [4.626, 2.658, 17.035], [8.52, 7.107, 16.723], [4.876, 4.465, 16.676], [5.054, 6.633, 19.044], [0.483, 2.47, 15.616], [2.158, 6.241, 16.471], [8.475, 5.775, 15.734], [8.551, 9.366, 19.187], [5.181, 4.094, 14.858], [6.485, 4.92, 17.398], [3.476, 6.948, 21.002], [3.085, 2.39, 14.667], [6.763, 9.455, 21.094], [0.475, 8.794, 14.596], [5.073, 1.196, 19.341], [1.391, 10.253, 15.164], [0.354, 6.066, 17.394], [2.784, 7.736, 17.468], [2.275, 4.68, 15.384], [0.235, 8.866, 12.752]]}, "run_times": ["melt and quench of 2 cells with the learned potential PET-MAD, 64 runs (173 atoms): 2,499 to 8,274 s each on 4 vCPUs (AMD EPYC, Intel Xeon).", "r²SCAN relaxation, 127 runs (173 atoms): 129 to 1,338 s each on 16 vCPUs (AMD EPYC, Intel Xeon).", "HSE06 single point, 4 runs (173 atoms): 445 to 1,099 s each on 16 vCPUs (AMD EPYC, Intel Xeon)."]}